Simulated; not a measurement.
{"formula": "Hf3Cu4Si2", "space_group": "P-62m", "property": "phonon-limited electrical resistivity", "method": {"name": "Harmonic phonons and their coupling to the electrons by linear response in r²SCAN, without spin–orbit coupling, and then the Boltzmann equation, whose result our own script scales to the converged plasma energy", "program": "dft", "known_error": "In our tests it gave 0.35 to 1.6 times the measured resistivities of 37 compounds, and typically 0.85 times."}, "notes": ["The mesh of phonons stands for a supercell 12 Å wide. The electrons' smearing of 0.4 eV, with which the phonons were calculated, can hide a weak charge-density wave. For the sums over the Fermi surface, the phonons and their coupling were interpolated onto a much denser mesh.", "The resistivity that is given without an axis is the inverse of the conductivity's mean over directions, the mean free path is a mean too, and the plasma energy a root mean square.", "In our tests on 20 superconductors, λ in r²SCAN was typically 1.5 times the value inferred from experiment."], "caution": "Some of these results are doubtful; see the notes after them.", "values": {"resistivity_300K_microohm_cm": 53, "resistivity_by_axis_300K_microohm_cm": {"a": 55, "c": 48}, "resistivity_rise_300K_percent_per_K": 0.37, "resistivity_77K_microohm_cm": 8.3, "resistivity_of_8nm_wire_along_best_of_three_axes_300K_microohm_cm": 69, "current_weighted_mean_free_path_300K_nm": 5.6, "drude_lifetime_300K_fs": 15, "electronic_thermal_conductivity_by_wiedemann_franz_300K_W_per_m_K": 14, "plasma_energy_eV": 2.5, "plasma_energy_by_axis_eV": {"a": 2.5, "c": 2.5}, "root_mean_square_fermi_speed_1e6_m_per_s": 0.31, "states_of_both_spins_at_fermi_level_per_eV_per_atom": 0.37, "electron_phonon_coupling_lambda": 0.27, "transport_electron_phonon_coupling": 0.29, "phonon_energy_below_which_half_of_the_transport_coupling_lies_meV": 16, "phonon_energy_below_which_half_of_the_resistivity_at_77K_lies_meV": 14}, "structure": {"cell": {"a": 6.264, "c": 3.958}, "sites": [["Hf", "3f", 0.4129, 0, 0], ["Cu", "1a", 0, 0, 0], ["Cu", "3g", 0.7533, 0, 0.5], ["Si", "2d", "1/3", "2/3", 0.5]], "relaxed_in": "r²SCAN", "starting_structure": "a calculated one from the Materials Project"}, "ground_state": {"method": "r²SCAN", "program": "dft", "energy_above_hull_meV_per_atom": 0, "magnetic_order": "none"}, "notes_on_the_results": {"notes": ["The density of states is averaged over much less than 0.1 eV, and a mean over that range differs from it.", "In μΩ cm, the resistivity is 1207 times the transport coupling, λ_tr, over the square of the plasma energy in eV, times 0.95 for how fully 300 K excites the phonons, and times 0.97 for the rest: the current favours the states that scatter least, and the bands change within kT of the Fermi level. The rise with temperature and the value at 77 K are by Ziman's formula, which at 77 K lay 10 to 80% above the full Boltzmann equation in our tests.", "The wire is a square one along c, the best of three directions at right angles, whose walls scatter every electron diffusely. Wires in other directions may differ: in our two tests on cubic metals, they gave up to 7% more in NiAl, and about twice as much in ReO₃.", "The mean free path isn't scaled to the converged plasma energy, and its convergence with the mesh for the Fermi surface wasn't checked. With an eighth of the points on the mesh for the Fermi surface, the resistivity comes out 2% lower, and the wire's differs by 1%. The full mesh's density of states is within 3% of the converged one. The phonons' own mesh wasn't refined. At q = (0, 0, 0.5) and q = (0.5, 0, 0.5) in the reciprocal axes of the cell that is given, where a distortion would double the primitive cell, the phonons are merely interpolated, so an instability there could be missed."]}, "run_times": {"this_property": ["r²SCAN single point, 2 runs (9 atoms): 7 s (96 k-points) and 54 s (832 k-points) on 4 vCPUs.", "r²SCAN relaxation (9 atoms, 360 k-points, 3 steps): 16 s on 4 vCPUs (AMD EPYC).", "r²SCAN DFPT electron–phonon coupling with its ground state, Boltzmann resistivity and Eliashberg equations (9 atoms, 324 k-points, 12-point q-mesh, 6,144-point fine k- and q-mesh): 15 min on 60 vCPUs (Intel Xeon).", "Together these used 15 vCPU-hours."]}}